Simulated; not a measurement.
{"formula": "CdAl2S4", "space_group": "I-4", "property": "electronic permittivity and Born charges", "method": {"name": "HSE06 perturbation theory, with the ions held, on the structure from r²SCAN", "program": "dft", "known_error": "In our tests of HSE06 on 19 crystals without moments, the electronic permittivity was typically 2% from the measured one, and at worst 35% too low."}, "notes": ["The indices and the reflectance, at normal incidence, hold well below the gap and above the vibrations, and the polarisability is by Clausius and Mossotti's relation. A single permittivity is a mean over directions, and the single index and the reflectance follow from the mean electronic permittivity. The principal indices are listed lowest first, and the birefringence is their spread.", "Tensors have x along a and y in the plane of a and b, and a Born tensor is that of the atom at its site's listed position, with a row for each direction of the field. An element's sites are numbered in the structure's order.", "The structure's stability wasn't tested in HSE06.", "The remaining notes are on the crystal's structure and ground state.", "The gap in r²SCAN is typically 20 to 30% too narrow, by our tests."], "caution": "Some of these results are doubtful; see the notes after them.", "structure": {"cell": {"a": 5.597, "c": 10.163}, "sites": [["Cd", "2a", 0, 0, 0], ["Al", "2b", 0, 0, 0.5], ["Al", "2c", 0, 0.5, 0.25], ["S", "8g", 0.2361, 0.2202, 0.6339]], "relaxed_in": "r²SCAN", "starting_structure": "a measured one from the Crystallography Open Database"}, "values": {"electronic_permittivity": 4.55, "refractive_index": 2.13, "principal_refractive_indices": [2.115, 2.141, 2.141], "birefringence": 0.026, "reflectance_below_the_gap": 0.131, "electronic_polarisability_Å3_per_formula_unit": 20.6, "electronic_permittivity_tensor": [[4.59, 0, 0], [0, 4.59, 0], [0, 0, 4.47]], "born_charges_e": [{"site": "Cd", "mean": 2.2, "tensor": [[2.34, -0.17, 0], [0.17, 2.34, 0], [0, 0, 1.91]]}, {"site": "Al1", "mean": 2.6, "tensor": [[2.7, 0.39, 0], [-0.39, 2.7, 0], [0, 0, 2.4]]}, {"site": "Al2", "mean": 2.53, "tensor": [[2.34, -0.02, 0], [0.02, 2.34, 0], [0, 0, 2.9]]}, {"site": "S", "mean": -1.83, "tensor": [[-1.97, -0.38, -0.57], [-0.28, -1.72, 0.24], [-0.52, 0.33, -1.8]]}]}, "ground_state": {"method": "r²SCAN", "program": "dft", "energy_above_hull_meV_per_atom": 0, "magnetic_order": "none"}, "notes_on_the_results": {"notes": ["Those differ slightly, which adds to the error of any difference between the runs, and can by itself fail a check.", "The field's first k-mesh was too coarse, so HSE06's response is from a finer one."]}, "run_times": {"this_property": ["HSE06 single point (7 atoms, 16 k-points): 7 s on 16 vCPUs (AMD EPYC).", "HSE06 DFPT permittivity and Born charges with their ground state (7 atoms, 16 k-points): 2.0 min on 16 vCPUs (AMD EPYC).", "HSE06 DFPT permittivity and Born charges with their ground state (7 atoms, 75 k-points, further k-points of its own for the field's response): 46 s on 16 vCPUs (AMD EPYC).", "Together these used 47 vCPU-minutes."]}}